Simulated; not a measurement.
{"formula": "GdNiSb", "space_group": "F-43m", "property": "infrared spectrum", "method": {"name": "r²SCAN, from the harmonic vibrations at Γ and the Born charges, with those charges from Berry phases, and with the electronic permittivity in HSE06", "program": "dft", "known_error": "In our tests of r²SCAN on 200 measured infrared and Raman lines of 41 crystals, half of the frequencies were within 1.6% and nine in ten within 7%, soft ones worst, but no intensity was compared with a measurement; none of those tests was on a magnet."}, "notes": ["In our tests HSE06's electronic permittivity was 5% below the measured one in MnO, and 7 to 25% below PBEsol+U's in four oxides.", "By symmetry, the optical modes are 2T2, seen in both Raman and infrared spectra.", "Only a few kinds of bond are examined in naming a mode's motion, so it may also stretch others.", "The magnetic order has less symmetry than the atoms, and the modes are averaged over its domains, so any splitting that it causes is left out.", "The lines are at their harmonic, transverse frequencies. Stability away from Γ wasn't calculated. Intensities are areas, averaged over directions and for a mole of the formula as it's written. A relative one has the largest as 100. Only the main shares of the kinetic energy are given.", "The values leave out spin–orbit coupling.", "The remaining notes are on the crystal's structure and ground state.", "r²SCAN can choose the wrong magnetic order, or give one to a crystal that really has none."], "caution": "The crystal's structure or ground state is in some doubt; see the notes after the results.", "values": {"infrared_active_lines": 2, "strongest_line_cm-1": 165, "its_intensity_km_per_mol": 264, "total_intensity_km_per_mol": 317, "highest_polar_longitudinal_frequency_cm-1": 180, "lines": [{"frequency_cm-1": 157, "symmetry": "T2", "relative_intensity": 20, "raman_active": true, "kinetic_energy": "Sb 53%, Ni 40%", "motion": "stretches Ni–Sb"}, {"frequency_cm-1": 165, "symmetry": "T2", "relative_intensity": 100, "raman_active": true, "kinetic_energy": "Gd 47%, Ni 43%"}]}, "structure": {"cell": {"a": 6.374}, "sites": [["Gd", "4a", 0, 0, 0], ["Ni", "4c", 0.25, 0.25, 0.25], ["Sb", "4b", 0.5, 0.5, 0.5]], "relaxed_in": "r²SCAN", "starting_structure": "a calculated one from the Materials Project"}, "ground_state": {"method": "r²SCAN", "program": "dft", "energy_above_hull_meV_per_atom": 0, "magnetic_order": "antiferromagnetic"}, "notes_on_the_results": {"notes": ["The Born charges, as means over directions and each element's atoms, are 2.14 for Gd, −2.16 for Ni and 0.01 for Sb. A flat surface's strongest phonon polariton, at which the permittivity is −1, lies at 179 cm⁻¹.", "The remaining notes are on the crystal's structure and ground state.", "Learned potentials relaxed some other structures of this formula and put them higher, and DFT didn't calculate them, so one may still be lower.", "Without spin–orbit coupling, a narrow gap in r²SCAN of a compound of Sb, Te, Hg or Tl can be too wide as well as too narrow."]}, "run_times": {"this_property": ["r²SCAN finite-difference Γ-point phonons with their ground state (6 atoms, 196 k-points, spin-polarised): 1.8 min on 16 vCPUs (AMD EPYC).", "r²SCAN single point with Berry-phase polarisation (6 atoms, 8×8×8 k-mesh, spin-polarised): 38 s on 4 vCPUs (AMD EPYC).", "r²SCAN single point with Berry-phase polarisation, 6 runs (6 atoms, 8×8×8 k-mesh, spin-polarised): 14 to 27 s each on 16 vCPUs (AMD EPYC), summing to 2.3 min.", "HSE06 single point (6 atoms, 64 k-points, spin-polarised): 26 s on 16 vCPUs (AMD EPYC).", "HSE06 DFPT permittivity and Born charges with their ground state (6 atoms, 64 k-points, 600-point non-uniform k-mesh for the field's response in a reduced basis, 3×3×3 k-mesh for the exact exchange in that response, spin-polarised): 34 min on 32 vCPUs (Intel Xeon).", "Together these used 19 vCPU-hours."]}}